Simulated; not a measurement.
{"formula": "ZnWO4", "space_group": "P2/c", "property": "orbital make-up of the electronic states", "method": {"name": "r²SCAN, with Löwdin's projections of the states", "program": "our DFT code", "known_error": "In our tests on 61 crystals, our DFT code and VASP agreed within 0.05 eV on a centre and 1 point on a share nine times in ten, but another choice of orbitals often changes a share by 10 to 60% of itself, and typically moves a centre by 0.1 eV, or by 0.3 for an early metal's d and 0.7 for a metal's p."}, "notes": ["Our DFT code projects the states on free atoms' orbitals, made orthogonal by Löwdin's method, and our own script averages over energy, so counts and shares are approximate.", "A shell's centre is the mean energy of the middle 80% of its filled states, over all its element's atoms, and its marks are the means around their 10% and 90% points. Its count includes its share of the bonds, so a formally empty shell has one too.", "What a shell has below the lowest energy that is counted, as in the 2s bands of N, O and F, is left out, so its count can be short.", "In our tests against measurement (in arXiv:1505.05245 and arXiv:2007.11150), r²SCAN put the d states of Zn and Cd 1.6 to 3.2 eV too high.", "Energies are from the valence-band top, and states are counted down to −12 eV, or −17 for Zn 3d. A shell may have gaps between its marks, so its centre is a mean and needn't be a level. Weight in a distant band can pull a mark far out, and the centre too.", "The shares of the highest filled and the lowest empty state are means over any states that are degenerate with them. Those within 0.3 eV can differ, since a flatter band nearby can outweigh that state.", "The rest of the states lies in shells that aren't named, such as most elements' outer s, or in no orbital, as between the atoms. Most metals' empty p shells aren't projected on, so their neighbours' counts and shares take in part of that weight.", "These states are calculated without spin–orbit coupling, which would split W 5d.", "The remaining notes are on the crystal's structure and ground state.", "In a wide-gap oxide of Ti, V, Nb, Ta, Mo or W, the gap in r²SCAN is typically 0 to 15% below the measured edge of absorption, by our tests."], "caution": "The crystal's structure or ground state is in some doubt; see the notes after the results.", "values": {"filled_shells": {"Zn 3d": {"electrons_per_atom": 9.9, "centre_eV": -4.03, "lower_mark_eV": -5.3, "upper_mark_eV": -2.0}, "W 5d": {"electrons_per_atom": 3.0, "centre_eV": -4.22, "lower_mark_eV": -6.0, "upper_mark_eV": -1.9}, "O 2p": {"electrons_per_atom": 4.9, "centre_eV": -2.69, "lower_mark_eV": -5.6, "upper_mark_eV": -0.5}}, "shares_within_0.3_eV_of_the_valence_band_top_percent": {"O 2p": 86, "Zn 3d": 11, "W 5d": 1, "the rest": 2}, "shares_within_0.3_eV_of_the_conduction_band_bottom_percent": {"W 5d": 69, "O 2p": 18, "the rest": 13}, "shares_of_the_highest_filled_state_percent": {"O 2p": 84, "Zn 3d": 14, "W 5d": 1, "the rest": 2}, "shares_of_the_lowest_empty_state_percent": {"W 5d": 70, "O 2p": 15, "the rest": 15}}, "structure": {"cell": {"a": 4.675, "b": 5.725, "c": 4.912, "beta": 90.57}, "sites": [["Zn", "2e", 0, 0.1797, 0.25], ["W", "2f", 0.5, 0.683, 0.25], ["O", "4g", 0.2438, 0.124, 0.5969], ["O", "4g", 0.2832, 0.394, 0.0635]], "relaxed_in": "r²SCAN", "starting_structure": "a measured one from the Crystallography Open Database"}, "ground_state": {"method": "r²SCAN", "program": "our DFT code", "energy_above_hull_meV_per_atom": 0, "magnetic_order": "none"}, "notes_on_the_results": {"notes": ["The remaining notes are on the crystal's structure and ground state.", "Learned potentials relaxed some other structures of this formula and put them higher, and DFT didn't calculate them, so one may still be lower."]}, "run_times": {"this_property": ["Our DFT code, r²SCAN single point with density of states (12 atoms, 150 k-points, 1,320-point k-mesh for the density of states): 24 s on 16 vCPUs (AMD EPYC)."]}}